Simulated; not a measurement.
{"material": "amorphous Si₀.₈Ca₀.₂O₁.₃₁N₀.₃₃ on GaN", "family": "amorphous insulators on GaN and silicon carbide", "design": {"channel": "GaN", "host": "Si", "guest": "Ca", "share": 0.2, "nitrogen": 0.2}, "what": "one periodic stack of amorphous Si₀.₈Ca₀.₂O₁.₃₁N₀.₃₃ and GaN(0001), with two interfaces", "formula": "Ca10Ga120H18N138O72Si40", "method": "Quenched from the melt with the learned potential PET-MAD, and partly relaxed in r²SCAN with the channel's inner planes held. The barriers use this stack's line-up, HSE06 edges for the channel, and dielectric-dependent PBE0 edges for the vibrating glass. The channel is two mirrored halves, whose backs are capped with hydrogen and face each other across a gap.", "check_against_measurements": {"summary": "Barriers for holes were compared with 18 photoemission values from three groups, mostly of simple oxides on GaN. A change of insulator within one group's values was 0.63 eV off, against 1.03 eV for predicting no change, but among the metal oxides alone it was hardly better than predicting no change. Barriers for electrons failed the same check (1.6 eV off, no better than no change), and oxynitrides, the interface's own dipole and the other properties are unchecked.", "properties": {"barrier for holes": {"bar": "missed, with an error in a change of 0.63 eV, where 0.5 was allowed and predicting no change gives 1.03", "least_change_taken_as_resolved": "0.65 eV"}}, "failed": {"barrier for electrons": "an error in a change of 1.63 eV, against a bar of 0.50 and 1.60 for predicting no change"}}, "known_limit": "Against 12 measured cases on GaN and SiC, ten of this method's conduction edges were within about 0.8 eV, as often high as low. MgO's was about 3 eV too low, and that of an oxide of Al and Ti 1.5 eV too high. So a change in the barrier for electrons between insulators was no better than predicting none.", "caveats": ["By our own rule, a cell is partly crystallised if its cations' strongest Bragg peak is over half a perfect crystal's. Glassy ones have 0.15 to 0.4 of it, and some lie between.", "The hybrid's gaps of these glasses can miss those of real films by about 2 eV either way. Silica's is 9.9 eV against a measured 8.9 (Afanas'ev and Stesmans, 2000), and MgO's barriers on GaN are 2.3 eV for holes and 0.1 for electrons, against a measured 1.2 and 2.8 (Supardan and colleagues, 2019)."], "against_photoemission": "This very pair wasn't compared. In the check's SiO₂ on GaN, the barrier for holes is within 0.1 eV of the median of 2 series of measurements (whose values span 1.2 eV). Nitrogen moves the valence edge, and this design may miss by another amount.", "quench_ps": 13.8, "partly_crystallised": false, "strongest_bragg_peak_of_the_cations": 0.205, "barriers_ev": {"electrons": null, "holes": null}, "r2scan_gap_at_one_k_point_ev": 0.087, "largest_force_left_ev_angstrom": 0.123, "structure_from_learned_potential": {"lattice_angstrom": [[9.567, 5.524, 0.0], [-9.567, 5.524, 0.0], [0.0, 0.0, 48.837]], "sites_fractional": [["Ga", 0.0072, 0.5014, 0.5696], ["Ga", 0.1632, 0.8183, 0.5741], ["Ga", 0.999, 0.9931, 0.5745], ["Ga", 0.1853, 0.3252, 0.5764], ["Ga", 0.3354, 0.6606, 0.5724], ["Ga", 0.3489, 0.1702, 0.5752], ["Ga", 0.503, 0.5054, 0.574], ["Ga", 0.6698, 0.8338, 0.5711], ["Ga", 0.5035, 0.993, 0.5767], ["Ga", 0.6454, 0.3345, 0.5803], ["Ga", 0.8268, 0.6479, 0.5748], ["Ga", 0.8338, 0.1671, 0.5691], ["N", 0.172, 0.661, 0.5583], ["N", 0.3339, 0.9917, 0.5638], ["N", 0.1698, 0.1544, 0.5616], ["N", 0.3355, 0.4943, 0.5602], ["N", 0.4994, 0.8304, 0.5603], ["N", 0.5018, 0.3435, 0.5589], ["N", 0.671, 0.6657, 0.5611], ["N", 0.8368, 0.0029, 0.56], ["N", 0.6653, 0.17, 0.5642], ["N", 0.8329, 0.4859, 0.5615], ["N", 0.9948, 0.8212, 0.5629], ["N", 0.0113, 0.3311, 0.5655], ["Ga", 0.1684, 0.6673, 0.5194], ["Ga", 0.3335, 0.9992, 0.5223], ["Ga", 0.1676, 0.1649, 0.5217], ["Ga", 0.3343, 0.499, 0.5208], ["Ga", 0.4992, 0.8335, 0.5208], ["Ga", 0.5005, 0.335, 0.5204], ["Ga", 0.6666, 0.6652, 0.5209], ["Ga", 0.8341, 0.9993, 0.52], ["Ga", 0.6641, 0.168, 0.5221], ["Ga", 0.8313, 0.4976, 0.5213], ["Ga", 0.999, 0.8314, 0.5219], ["Ga", 0.0032, 0.3336, 0.5207], ["N", 0.0, 0.5, 0.5082], ["N", 0.1667, 0.8333, 0.5082], ["N", 0.0, 0.0, 0.5082], ["N", 0.1667, 0.3333, 0.5082], ["N", 0.3333, 0.6667, 0.5082], ["N", 0.3333, 0.1667, 0.5082], ["N", 0.5, 0.5, 0.5082], ["N", 0.6667, 0.8333, 0.5082], ["N", 0.5, 0.0, 0.5082], ["N", 0.6667, 0.3333, 0.5082], ["N", 0.8333, 0.6667, 0.5082], ["N", 0.8333, 0.1667, 0.5082], ["Ga", 0.0, 0.5, 0.4681], ["Ga", 0.1667, 0.8333, 0.4681], ["Ga", 0.0, 0.0, 0.4681], ["Ga", 0.1667, 0.3333, 0.4681], ["Ga", 0.3333, 0.6667, 0.4681], ["Ga", 0.3333, 0.1667, 0.4681], ["Ga", 0.5, 0.5, 0.4681], ["Ga", 0.6667, 0.8333, 0.4681], ["Ga", 0.5, 0.0, 0.4681], ["Ga", 0.6667, 0.3333, 0.4681], ["Ga", 0.8333, 0.6667, 0.4681], ["Ga", 0.8333, 0.1667, 0.4681], ["N", 0.1667, 0.6667, 0.455], ["N", 0.3333, 1.0, 0.455], ["N", 0.1667, 0.1667, 0.455], ["N", 0.3333, 0.5, 0.455], ["N", 0.5, 0.8333, 0.455], ["N", 0.5, 0.3333, 0.455], ["N", 0.6667, 0.6667, 0.455], ["N", 0.8333, 1.0, 0.455], ["N", 0.6667, 0.1667, 0.455], ["N", 0.8333, 0.5, 0.455], ["N", 0.0, 0.8333, 0.455], ["N", 1.0, 0.3333, 0.455], ["Ga", 0.1667, 0.6667, 0.415], ["Ga", 0.3333, 1.0, 0.415], ["Ga", 0.1667, 0.1667, 0.415], ["Ga", 0.3333, 0.5, 0.415], ["Ga", 0.5, 0.8333, 0.415], ["Ga", 0.5, 0.3333, 0.415], ["Ga", 0.6667, 0.6667, 0.415], ["Ga", 0.8333, 1.0, 0.415], ["Ga", 0.6667, 0.1667, 0.415], ["Ga", 0.8333, 0.5, 0.415], ["Ga", 0.0, 0.8333, 0.415], ["Ga", 1.0, 0.3333, 0.415], ["N", 0.0, 0.5, 0.4019], ["N", 0.1667, 0.8333, 0.4019], ["N", 0.0, 0.0, 0.4019], ["N", 0.1667, 0.3333, 0.4019], ["N", 0.3333, 0.6667, 0.4019], ["N", 0.3333, 0.1667, 0.4019], ["N", 0.5, 0.5, 0.4019], ["N", 0.6667, 0.8333, 0.4019], ["N", 0.5, 0.0, 0.4019], ["N", 0.6667, 0.3333, 0.4019], ["N", 0.8333, 0.6667, 0.4019], ["N", 0.8333, 0.1667, 0.4019], ["Ga", 0.0, 0.5, 0.3618], ["Ga", 0.1667, 0.8333, 0.3618], ["Ga", 0.0, 0.0, 0.3618], ["Ga", 0.1667, 0.3333, 0.3618], ["Ga", 0.3333, 0.6667, 0.3618], ["Ga", 0.3333, 0.1667, 0.3618], ["Ga", 0.5, 0.5, 0.3618], ["Ga", 0.6667, 0.8333, 0.3618], ["Ga", 0.5, 0.0, 0.3618], ["Ga", 0.6667, 0.3333, 0.3618], ["Ga", 0.8333, 0.6667, 0.3618], ["Ga", 0.8333, 0.1667, 0.3618], ["N", 0.1667, 0.6667, 0.3487], ["N", 0.3333, 1.0, 0.3487], ["N", 0.1667, 0.1667, 0.3487], ["N", 0.3333, 0.5, 0.3487], ["N", 0.5, 0.8333, 0.3487], ["N", 0.5, 0.3333, 0.3487], ["N", 0.6667, 0.6667, 0.3487], ["N", 0.8333, 1.0, 0.3487], ["N", 0.6667, 0.1667, 0.3487], ["N", 0.8333, 0.5, 0.3487], ["N", 0.0, 0.8333, 0.3487], ["N", 1.0, 0.3333, 0.3487], ["H", 0.3333, 1.0, 0.3278], ["H", 0.1667, 0.1667, 0.3278], ["H", 0.3333, 0.5, 0.3278], ["H", 0.5, 0.8333, 0.3278], ["H", 0.6667, 0.6667, 0.3278], ["H", 0.6667, 0.1667, 0.3278], ["H", 0.8333, 0.5, 0.3278], ["H", 0.0, 0.8333, 0.3278], ["H", 1.0, 0.3333, 0.3278], ["Ga", 0.987, 0.4974, 0.995], ["Ga", 0.1694, 0.8389, 0.0018], ["Ga", 0.0137, 0.9995, 0.0035], ["Ga", 0.1668, 0.3301, 0.9974], ["Ga", 0.3269, 0.6708, 0.9977], ["Ga", 0.34, 0.162, 0.9999], ["Ga", 0.5001, 0.5103, 0.9999], ["Ga", 0.6717, 0.8398, 0.0029], ["Ga", 0.5017, 0.9952, 0.0006], ["Ga", 0.6447, 0.323, 0.0012], ["Ga", 0.8265, 0.6635, 0.0019], ["Ga", 0.8361, 0.1702, 0.0006], ["N", 0.1509, 0.6613, 0.012], ["N", 0.3414, 0.9987, 0.0146], ["N", 0.175, 0.1702, 0.0131], ["N", 0.3276, 0.5022, 0.0109], ["N", 0.501, 0.8325, 0.0139], ["N", 0.4926, 0.3418, 0.0145], ["N", 0.6677, 0.6715, 0.0147], ["N", 0.8458, 0.0089, 0.0132], ["N", 0.6673, 0.167, 0.0128], ["N", 0.8203, 0.4919, 0.0116], ["N", 0.9933, 0.8252, 0.0145], ["N", 0.0017, 0.3386, 0.0102], ["Ga", 0.1641, 0.6651, 0.0523], ["Ga", 0.3348, 0.0001, 0.0541], ["Ga", 0.169, 0.1687, 0.0534], ["Ga", 0.3325, 0.5006, 0.052], ["Ga", 0.499, 0.8328, 0.0535], ["Ga", 0.4991, 0.335, 0.0538], ["Ga", 0.6665, 0.6666, 0.0542], ["Ga", 0.8349, 0.0014, 0.0538], ["Ga", 0.6665, 0.1665, 0.0534], ["Ga", 0.8326, 0.4988, 0.0527], ["Ga", 0.999, 0.8317, 0.0544], ["Ga", 0.0013, 0.3354, 0.0521], ["N", 0.0, 0.5, 0.0663], ["N", 0.1667, 0.8333, 0.0663], ["N", 0.0, 0.0, 0.0663], ["N", 0.1667, 0.3333, 0.0663], ["N", 0.3333, 0.6667, 0.0663], ["N", 0.3333, 0.1667, 0.0663], ["N", 0.5, 0.5, 0.0663], ["N", 0.6667, 0.8333, 0.0663], ["N", 0.5, 0.0, 0.0663], ["N", 0.6667, 0.3333, 0.0663], ["N", 0.8333, 0.6667, 0.0663], ["N", 0.8333, 0.1667, 0.0663], ["Ga", 0.0, 0.5, 0.1064], ["Ga", 0.1667, 0.8333, 0.1064], ["Ga", 0.0, 0.0, 0.1064], ["Ga", 0.1667, 0.3333, 0.1064], ["Ga", 0.3333, 0.6667, 0.1064], ["Ga", 0.3333, 0.1667, 0.1064], ["Ga", 0.5, 0.5, 0.1064], ["Ga", 0.6667, 0.8333, 0.1064], ["Ga", 0.5, 0.0, 0.1064], ["Ga", 0.6667, 0.3333, 0.1064], ["Ga", 0.8333, 0.6667, 0.1064], ["Ga", 0.8333, 0.1667, 0.1064], ["N", 0.1667, 0.6667, 0.1195], ["N", 0.3333, 1.0, 0.1195], ["N", 0.1667, 0.1667, 0.1195], ["N", 0.3333, 0.5, 0.1195], ["N", 0.5, 0.8333, 0.1195], ["N", 0.5, 0.3333, 0.1195], ["N", 0.6667, 0.6667, 0.1195], ["N", 0.8333, 1.0, 0.1195], ["N", 0.6667, 0.1667, 0.1195], ["N", 0.8333, 0.5, 0.1195], ["N", 0.0, 0.8333, 0.1195], ["N", 1.0, 0.3333, 0.1195], ["Ga", 0.1667, 0.6667, 0.1595], ["Ga", 0.3333, 1.0, 0.1595], ["Ga", 0.1667, 0.1667, 0.1595], ["Ga", 0.3333, 0.5, 0.1595], ["Ga", 0.5, 0.8333, 0.1595], ["Ga", 0.5, 0.3333, 0.1595], ["Ga", 0.6667, 0.6667, 0.1595], ["Ga", 0.8333, 1.0, 0.1595], ["Ga", 0.6667, 0.1667, 0.1595], ["Ga", 0.8333, 0.5, 0.1595], ["Ga", 0.0, 0.8333, 0.1595], ["Ga", 1.0, 0.3333, 0.1595], ["N", 0.0, 0.5, 0.1726], ["N", 0.1667, 0.8333, 0.1726], ["N", 0.0, 0.0, 0.1726], ["N", 0.1667, 0.3333, 0.1726], ["N", 0.3333, 0.6667, 0.1726], ["N", 0.3333, 0.1667, 0.1726], ["N", 0.5, 0.5, 0.1726], ["N", 0.6667, 0.8333, 0.1726], ["N", 0.5, 0.0, 0.1726], ["N", 0.6667, 0.3333, 0.1726], ["N", 0.8333, 0.6667, 0.1726], ["N", 0.8333, 0.1667, 0.1726], ["Ga", 0.0, 0.5, 0.2127], ["Ga", 0.1667, 0.8333, 0.2127], ["Ga", 0.0, 0.0, 0.2127], ["Ga", 0.1667, 0.3333, 0.2127], ["Ga", 0.3333, 0.6667, 0.2127], ["Ga", 0.3333, 0.1667, 0.2127], ["Ga", 0.5, 0.5, 0.2127], ["Ga", 0.6667, 0.8333, 0.2127], ["Ga", 0.5, 0.0, 0.2127], ["Ga", 0.6667, 0.3333, 0.2127], ["Ga", 0.8333, 0.6667, 0.2127], ["Ga", 0.8333, 0.1667, 0.2127], ["N", 0.1667, 0.6667, 0.2258], ["N", 0.3333, 1.0, 0.2258], ["N", 0.1667, 0.1667, 0.2258], ["N", 0.3333, 0.5, 0.2258], ["N", 0.5, 0.8333, 0.2258], ["N", 0.5, 0.3333, 0.2258], ["N", 0.6667, 0.6667, 0.2258], ["N", 0.8333, 1.0, 0.2258], ["N", 0.6667, 0.1667, 0.2258], ["N", 0.8333, 0.5, 0.2258], ["N", 0.0, 0.8333, 0.2258], ["N", 1.0, 0.3333, 0.2258], ["H", 0.3333, 1.0, 0.2467], ["H", 0.1667, 0.1667, 0.2467], ["H", 0.3333, 0.5, 0.2467], ["H", 0.5, 0.8333, 0.2467], ["H", 0.6667, 0.6667, 0.2467], ["H", 0.6667, 0.1667, 0.2467], ["H", 0.8333, 0.5, 0.2467], ["H", 0.0, 0.8333, 0.2467], ["H", 1.0, 0.3333, 0.2467], ["Si", 0.8445, 0.9149, 0.8669], ["N", 0.8416, 0.5687, 0.9089], ["O", 0.3668, 0.4739, 0.8797], ["O", 0.036, 0.2157, 0.7365], ["Si", 0.214, 0.7147, 0.7778], ["Si", 0.6106, 0.8994, 0.6293], ["O", 0.6478, 0.9533, 0.9175], ["O", 0.0679, 0.7754, 0.9397], ["Ca", 0.8814, 0.5022, 0.747], ["O", 0.3133, 0.7284, 0.965], ["Ca", 0.8839, 0.5976, 0.8108], ["O", 0.3225, 0.9965, 0.8357], ["Si", 0.2917, 0.3092, 0.8906], ["O", 0.01, 0.516, 0.851], ["O", 0.5751, 0.7398, 0.7551], ["O", 0.2897, 0.2052, 0.868], ["O", 0.4751, 0.875, 0.8231], ["N", 0.1253, 0.2672, 0.902], ["O", 0.9544, 0.9826, 0.6104], ["O", 0.139, 0.2722, 0.9613], ["Si", 0.137, 0.7664, 0.6374], ["Si", 0.1663, 0.2189, 0.9325], ["Ca", 0.5943, 0.5634, 0.848], ["Si", 0.4987, 0.1344, 0.9437], ["O", 0.7932, 0.9885, 0.7408], ["O", 0.3149, 0.6085, 0.608], ["O", 0.6561, 0.8222, 0.6075], ["N", 0.9204, 0.2406, 0.8586], ["O", 0.2955, 0.8426, 0.6494], ["O", 0.4317, 0.3696, 0.7563], ["O", 0.6744, 0.7219, 0.919], ["N", 0.6587, 0.2694, 0.9282], ["N", 0.0981, 0.7526, 0.8778], ["N", 0.9158, 0.4735, 0.9561], ["O", 0.7386, 0.5253, 0.6066], ["Si", 0.2852, 0.1947, 0.6833], ["N", 0.3391, 0.0149, 0.9318], ["O", 0.7301, 0.4042, 0.7793], ["Si", 0.6588, 0.3087, 0.8058], ["O", 0.5479, 0.0179, 0.9602], ["Si", 0.4163, 0.982, 0.8122], ["O", 0.0488, 0.6591, 0.7777], ["O", 0.5382, 0.9816, 0.6139], ["N", 0.9114, 0.9664, 0.8349], ["O", 0.7991, 0.7351, 0.6368], ["O", 0.8562, 0.5107, 0.6953], ["Ca", 0.6531, 0.1149, 0.7122], ["O", 0.3395, 0.9025, 0.7265], ["N", 0.6671, 0.8196, 0.8683], ["O", 0.4437, 0.7148, 0.9045], ["O", 0.1006, 0.0461, 0.9326], ["Si", 0.6907, 0.4114, 0.6883], ["O", 0.3895, 0.2405, 0.7078], ["O", 0.486, 0.1531, 0.7457], ["O", 0.6475, 0.2597, 0.6777], ["O", 0.4632, 0.6207, 0.8192], ["O", 0.0744, 0.4016, 0.6947], ["Si", 0.1389, 0.6333, 0.8687], ["O", 0.8546, 0.304, 0.7297], ["O", 0.5189, 0.9716, 0.6778], ["O", 0.7492, 0.0302, 0.6437], ["N", 0.5661, 0.1337, 0.8087], ["Si", 0.891, 0.1014, 0.662], ["O", 0.4908, 0.2123, 0.9721], ["N", 0.3259, 0.9039, 0.7817], ["O", 0.097, 0.6783, 0.7136], ["Si", 0.9954, 0.6533, 0.6883], ["O", 0.562, 0.3952, 0.8882], ["Si", 0.1737, 0.9578, 0.9427], ["Si", 0.6767, 0.9885, 0.9495], ["Ca", 0.2825, 0.7731, 0.9249], ["O", 0.0099, 0.979, 0.7231], ["Ca", 0.4932, 0.1113, 0.6477], ["O", 0.1853, 0.2594, 0.6843], ["N", 0.2997, 0.6663, 0.8565], ["O", 0.8889, 0.0404, 0.8901], ["Si", 0.6973, 0.4, 0.9], ["Si", 0.6162, 0.8077, 0.9004], ["N", 0.4917, 0.7568, 0.6489], ["Si", 0.4014, 0.3222, 0.6237], ["Si", 0.4252, 0.9873, 0.754], ["N", 0.6959, 0.8605, 0.9645], ["O", 0.9855, 0.0214, 0.7775], ["O", 0.2746, 0.4852, 0.6543], ["O", 0.961, 0.7786, 0.6887], ["Si", 0.9218, 0.6918, 0.8803], ["O", 0.6344, 0.4053, 0.7198], ["O", 0.259, 0.2978, 0.6091], ["Si", 0.261, 0.7301, 0.7225], ["Si", 0.3265, 0.5939, 0.8844], ["Si", 0.3978, 0.5943, 0.6335], ["O", 0.8654, 0.1449, 0.6925], ["O", 0.5437, 0.5671, 0.9639], ["Si", 0.8268, 0.3048, 0.939], ["Ca", 0.41, 0.5495, 0.7714], ["Si", 0.0251, 0.9448, 0.6919], ["O", 0.9273, 0.8436, 0.8833], ["O", 0.08, 0.876, 0.6368], ["Si", 0.9595, 0.0513, 0.7462], ["N", 0.5028, 0.5141, 0.6227], ["O", 0.8042, 0.1597, 0.9593], ["Ca", 0.4875, 0.2142, 0.8552], ["Ca", 0.1376, 0.979, 0.8553], ["O", 0.8216, 0.6179, 0.8547], ["O", 0.8158, 0.6752, 0.9604], ["Si", 0.9141, 0.6202, 0.9405], ["O", 0.2514, 0.6509, 0.8046], ["O", 0.1165, 0.7127, 0.6062], ["N", 0.9426, 0.9804, 0.6657], ["N", 0.2639, 0.652, 0.7508], ["Si", 0.483, 0.2973, 0.7359], ["O", 0.1755, 0.5644, 0.8976], ["O", 0.7525, 0.3405, 0.8749], ["O", 0.166, 0.9738, 0.9762], ["O", 0.3321, 0.2903, 0.923], ["O", 0.3719, 0.2474, 0.6542], ["Si", 0.1397, 0.3597, 0.669], ["Si", 0.8754, 0.3587, 0.8529], ["O", 0.5911, 0.3834, 0.8243], ["Si", 0.6751, 0.7039, 0.9514], ["O", 0.836, 0.7571, 0.7968], ["Si", 0.8704, 0.9121, 0.8017], ["Si", 0.3823, 0.7027, 0.8256], ["O", 0.661, 0.4943, 0.6628], ["Si", 0.9602, 0.2103, 0.8896], ["O", 0.5736, 0.9838, 0.7542], ["N", 0.4786, 0.239, 0.6074], ["O", 0.0107, 0.2529, 0.6486], ["Si", 0.9639, 0.2744, 0.7151], ["Si", 0.6592, 0.8985, 0.7614], ["Si", 0.94, 0.8902, 0.6367], ["Ca", 0.7213, 0.0531, 0.8298], ["O", 0.734, 0.9373, 0.7923], ["O", 0.3251, 0.708, 0.6938], ["O", 0.9037, 0.2786, 0.914], ["O", 0.0447, 0.6375, 0.658], ["O", 0.1916, 0.0262, 0.6838], ["Si", 0.6811, 0.5726, 0.6337], ["O", 0.8079, 0.3408, 0.8227], ["Si", 0.4059, 0.8169, 0.6696]]}, "structure_after_r2scan": {"lattice_angstrom": [[9.567, 5.524, 0.0], [-9.567, 5.524, 0.0], [0.0, 0.0, 48.837]], "sites_fractional": [["Ga", 0.0045, 0.4994, 0.5694], ["Ga", 0.1682, 0.8258, 0.5746], ["Ga", 0.0002, 0.996, 0.575], ["Ga", 0.1873, 0.328, 0.5768], ["Ga", 0.3339, 0.6625, 0.5734], ["Ga", 0.3515, 0.1743, 0.5759], ["Ga", 0.5033, 0.5082, 0.5752], ["Ga", 0.6693, 0.8352, 0.5721], ["Ga", 0.5046, 0.9954, 0.5772], ["Ga", 0.6451, 0.3346, 0.5803], ["Ga", 0.8273, 0.651, 0.5754], ["Ga", 0.8339, 0.1665, 0.57], ["N", 0.1696, 0.6623, 0.5592], ["N", 0.3377, 0.9975, 0.5635], ["N", 0.1713, 0.157, 0.5619], ["N", 0.3361, 0.4974, 0.5605], ["N", 0.4989, 0.8317, 0.5607], ["N", 0.5026, 0.3466, 0.559], ["N", 0.6712, 0.668, 0.5614], ["N", 0.8368, 0.0028, 0.5601], ["N", 0.6665, 0.1712, 0.564], ["N", 0.8316, 0.4876, 0.5617], ["N", 0.9967, 0.8235, 0.5634], ["N", 0.0113, 0.331, 0.565], ["Ga", 0.1685, 0.6675, 0.52], ["Ga", 0.3343, 0.0003, 0.5225], ["Ga", 0.168, 0.1652, 0.5221], ["Ga", 0.3346, 0.4994, 0.5212], ["Ga", 0.4991, 0.8336, 0.5213], ["Ga", 0.5005, 0.3356, 0.5207], ["Ga", 0.6663, 0.6653, 0.5214], ["Ga", 0.834, 0.9992, 0.5204], ["Ga", 0.6643, 0.168, 0.5223], ["Ga", 0.8308, 0.4977, 0.5215], ["Ga", 0.9991, 0.8316, 0.5223], ["Ga", 0.0032, 0.3331, 0.521], ["N", 0.0, 0.5, 0.5082], ["N", 0.1667, 0.8333, 0.5082], ["N", 0.0, 0.0, 0.5082], ["N", 0.1667, 0.3333, 0.5082], ["N", 0.3333, 0.6667, 0.5082], ["N", 0.3333, 0.1667, 0.5082], ["N", 0.5, 0.5, 0.5082], ["N", 0.6667, 0.8333, 0.5082], ["N", 0.5, 0.0, 0.5082], ["N", 0.6667, 0.3333, 0.5082], ["N", 0.8333, 0.6667, 0.5082], ["N", 0.8333, 0.1667, 0.5082], ["Ga", 0.0, 0.5, 0.4681], ["Ga", 0.1667, 0.8333, 0.4681], ["Ga", 0.0, 0.0, 0.4681], ["Ga", 0.1667, 0.3333, 0.4681], ["Ga", 0.3333, 0.6667, 0.4681], ["Ga", 0.3333, 0.1667, 0.4681], ["Ga", 0.5, 0.5, 0.4681], ["Ga", 0.6667, 0.8333, 0.4681], ["Ga", 0.5, 0.0, 0.4681], ["Ga", 0.6667, 0.3333, 0.4681], ["Ga", 0.8333, 0.6667, 0.4681], ["Ga", 0.8333, 0.1667, 0.4681], ["N", 0.1667, 0.6667, 0.455], ["N", 0.3333, 1.0, 0.455], ["N", 0.1667, 0.1667, 0.455], ["N", 0.3333, 0.5, 0.455], ["N", 0.5, 0.8333, 0.455], ["N", 0.5, 0.3333, 0.455], ["N", 0.6667, 0.6667, 0.455], ["N", 0.8333, 1.0, 0.455], ["N", 0.6667, 0.1667, 0.455], ["N", 0.8333, 0.5, 0.455], ["N", 0.0, 0.8333, 0.455], ["N", 1.0, 0.3333, 0.455], ["Ga", 0.1667, 0.6667, 0.415], ["Ga", 0.3333, 1.0, 0.415], ["Ga", 0.1667, 0.1667, 0.415], ["Ga", 0.3333, 0.5, 0.415], ["Ga", 0.5, 0.8333, 0.415], ["Ga", 0.5, 0.3333, 0.415], ["Ga", 0.6667, 0.6667, 0.415], ["Ga", 0.8333, 1.0, 0.415], ["Ga", 0.6667, 0.1667, 0.415], ["Ga", 0.8333, 0.5, 0.415], ["Ga", 0.0, 0.8333, 0.415], ["Ga", 1.0, 0.3333, 0.415], ["N", 0.0, 0.5, 0.4019], ["N", 0.1667, 0.8333, 0.4019], ["N", 0.0, 0.0, 0.4019], ["N", 0.1667, 0.3333, 0.4019], ["N", 0.3333, 0.6667, 0.4019], ["N", 0.3333, 0.1667, 0.4019], ["N", 0.5, 0.5, 0.4019], ["N", 0.6667, 0.8333, 0.4019], ["N", 0.5, 0.0, 0.4019], ["N", 0.6667, 0.3333, 0.4019], ["N", 0.8333, 0.6667, 0.4019], ["N", 0.8333, 0.1667, 0.4019], ["Ga", 0.0, 0.5, 0.3618], ["Ga", 0.1667, 0.8333, 0.3618], ["Ga", 0.0, 0.0, 0.3618], ["Ga", 0.1667, 0.3333, 0.3618], ["Ga", 0.3333, 0.6667, 0.3618], ["Ga", 0.3333, 0.1667, 0.3618], ["Ga", 0.5, 0.5, 0.3618], ["Ga", 0.6667, 0.8333, 0.3618], ["Ga", 0.5, 0.0, 0.3618], ["Ga", 0.6667, 0.3333, 0.3618], ["Ga", 0.8333, 0.6667, 0.3618], ["Ga", 0.8333, 0.1667, 0.3618], ["N", 0.1667, 0.6667, 0.3487], ["N", 0.3333, 1.0, 0.3487], ["N", 0.1667, 0.1667, 0.3487], ["N", 0.3333, 0.5, 0.3487], ["N", 0.5, 0.8333, 0.3487], ["N", 0.5, 0.3333, 0.3487], ["N", 0.6667, 0.6667, 0.3487], ["N", 0.8333, 1.0, 0.3487], ["N", 0.6667, 0.1667, 0.3487], ["N", 0.8333, 0.5, 0.3487], ["N", 0.0, 0.8333, 0.3487], ["N", 1.0, 0.3333, 0.3487], ["H", 0.3333, 1.0, 0.3278], ["H", 0.1667, 0.1667, 0.3278], ["H", 0.3333, 0.5, 0.3278], ["H", 0.5, 0.8333, 0.3278], ["H", 0.6667, 0.6667, 0.3278], ["H", 0.6667, 0.1667, 0.3278], ["H", 0.8333, 0.5, 0.3278], ["H", 0.0, 0.8333, 0.3278], ["H", 1.0, 0.3333, 0.3278], ["Ga", 0.9821, 0.496, 0.9959], ["Ga", 0.181, 0.836, 0.9979], ["Ga", 0.0183, 0.0002, 0.0019], ["Ga", 0.1631, 0.33, 0.9977], ["Ga", 0.3212, 0.6782, 0.9995], ["Ga", 0.3362, 0.1616, 0.9995], ["Ga", 0.4993, 0.5128, 0.9994], ["Ga", 0.6719, 0.8416, 0.0027], ["Ga", 0.496, 0.9939, 0.9993], ["Ga", 0.6414, 0.3219, 0.0009], ["Ga", 0.827, 0.6658, 0.0016], ["Ga", 0.8346, 0.1693, 0.0004], ["N", 0.1444, 0.6544, 0.0138], ["N", 0.3401, 0.0007, 0.0146], ["N", 0.1738, 0.1728, 0.0136], ["N", 0.326, 0.5064, 0.01], ["N", 0.5005, 0.8338, 0.0139], ["N", 0.4905, 0.3438, 0.0144], ["N", 0.6677, 0.6731, 0.0146], ["N", 0.8473, 0.009, 0.0129], ["N", 0.6648, 0.1653, 0.0126], ["N", 0.8162, 0.4918, 0.0118], ["N", 0.9987, 0.8251, 0.0131], ["N", 0.9981, 0.3375, 0.0108], ["Ga", 0.1627, 0.665, 0.0528], ["Ga", 0.3341, 0.9997, 0.0535], ["Ga", 0.1686, 0.1685, 0.0532], ["Ga", 0.332, 0.501, 0.0517], ["Ga", 0.4993, 0.8336, 0.0534], ["Ga", 0.4985, 0.335, 0.0535], ["Ga", 0.6667, 0.6668, 0.0539], ["Ga", 0.836, 0.0019, 0.0532], ["Ga", 0.6658, 0.166, 0.0529], ["Ga", 0.8318, 0.4988, 0.0525], ["Ga", 0.0004, 0.8317, 0.053], ["Ga", 0.0006, 0.3354, 0.0519], ["N", 0.0, 0.5, 0.0663], ["N", 0.1667, 0.8333, 0.0663], ["N", 0.0, 0.0, 0.0663], ["N", 0.1667, 0.3333, 0.0663], ["N", 0.3333, 0.6667, 0.0663], ["N", 0.3333, 0.1667, 0.0663], ["N", 0.5, 0.5, 0.0663], ["N", 0.6667, 0.8333, 0.0663], ["N", 0.5, 0.0, 0.0663], ["N", 0.6667, 0.3333, 0.0663], ["N", 0.8333, 0.6667, 0.0663], ["N", 0.8333, 0.1667, 0.0663], ["Ga", 0.0, 0.5, 0.1064], ["Ga", 0.1667, 0.8333, 0.1064], ["Ga", 0.0, 0.0, 0.1064], ["Ga", 0.1667, 0.3333, 0.1064], ["Ga", 0.3333, 0.6667, 0.1064], ["Ga", 0.3333, 0.1667, 0.1064], ["Ga", 0.5, 0.5, 0.1064], ["Ga", 0.6667, 0.8333, 0.1064], ["Ga", 0.5, 0.0, 0.1064], ["Ga", 0.6667, 0.3333, 0.1064], ["Ga", 0.8333, 0.6667, 0.1064], ["Ga", 0.8333, 0.1667, 0.1064], ["N", 0.1667, 0.6667, 0.1195], ["N", 0.3333, 1.0, 0.1195], ["N", 0.1667, 0.1667, 0.1195], ["N", 0.3333, 0.5, 0.1195], ["N", 0.5, 0.8333, 0.1195], ["N", 0.5, 0.3333, 0.1195], ["N", 0.6667, 0.6667, 0.1195], ["N", 0.8333, 1.0, 0.1195], ["N", 0.6667, 0.1667, 0.1195], ["N", 0.8333, 0.5, 0.1195], ["N", 0.0, 0.8333, 0.1195], ["N", 1.0, 0.3333, 0.1195], ["Ga", 0.1667, 0.6667, 0.1595], ["Ga", 0.3333, 1.0, 0.1595], ["Ga", 0.1667, 0.1667, 0.1595], ["Ga", 0.3333, 0.5, 0.1595], ["Ga", 0.5, 0.8333, 0.1595], ["Ga", 0.5, 0.3333, 0.1595], ["Ga", 0.6667, 0.6667, 0.1595], ["Ga", 0.8333, 1.0, 0.1595], ["Ga", 0.6667, 0.1667, 0.1595], ["Ga", 0.8333, 0.5, 0.1595], ["Ga", 0.0, 0.8333, 0.1595], ["Ga", 1.0, 0.3333, 0.1595], ["N", 0.0, 0.5, 0.1726], ["N", 0.1667, 0.8333, 0.1726], ["N", 0.0, 0.0, 0.1726], ["N", 0.1667, 0.3333, 0.1726], ["N", 0.3333, 0.6667, 0.1726], ["N", 0.3333, 0.1667, 0.1726], ["N", 0.5, 0.5, 0.1726], ["N", 0.6667, 0.8333, 0.1726], ["N", 0.5, 0.0, 0.1726], ["N", 0.6667, 0.3333, 0.1726], ["N", 0.8333, 0.6667, 0.1726], ["N", 0.8333, 0.1667, 0.1726], ["Ga", 0.0, 0.5, 0.2127], ["Ga", 0.1667, 0.8333, 0.2127], ["Ga", 0.0, 0.0, 0.2127], ["Ga", 0.1667, 0.3333, 0.2127], ["Ga", 0.3333, 0.6667, 0.2127], ["Ga", 0.3333, 0.1667, 0.2127], ["Ga", 0.5, 0.5, 0.2127], ["Ga", 0.6667, 0.8333, 0.2127], ["Ga", 0.5, 0.0, 0.2127], ["Ga", 0.6667, 0.3333, 0.2127], ["Ga", 0.8333, 0.6667, 0.2127], ["Ga", 0.8333, 0.1667, 0.2127], ["N", 0.1667, 0.6667, 0.2258], ["N", 0.3333, 1.0, 0.2258], ["N", 0.1667, 0.1667, 0.2258], ["N", 0.3333, 0.5, 0.2258], ["N", 0.5, 0.8333, 0.2258], ["N", 0.5, 0.3333, 0.2258], ["N", 0.6667, 0.6667, 0.2258], ["N", 0.8333, 1.0, 0.2258], ["N", 0.6667, 0.1667, 0.2258], ["N", 0.8333, 0.5, 0.2258], ["N", 0.0, 0.8333, 0.2258], ["N", 1.0, 0.3333, 0.2258], ["H", 0.3333, 1.0, 0.2467], ["H", 0.1667, 0.1667, 0.2467], ["H", 0.3333, 0.5, 0.2467], ["H", 0.5, 0.8333, 0.2467], ["H", 0.6667, 0.6667, 0.2467], ["H", 0.6667, 0.1667, 0.2467], ["H", 0.8333, 0.5, 0.2467], ["H", 0.0, 0.8333, 0.2467], ["H", 1.0, 0.3333, 0.2467], ["Si", 0.8449, 0.9267, 0.8677], ["N", 0.8389, 0.5755, 0.9095], ["O", 0.3685, 0.4881, 0.8819], ["O", 0.04, 0.2227, 0.738], ["Si", 0.2098, 0.7456, 0.779], ["Si", 0.6171, 0.9112, 0.6302], ["O", 0.6538, 0.9644, 0.9173], ["O", 0.0663, 0.7849, 0.9411], ["Ca", 0.889, 0.5224, 0.7469], ["O", 0.2973, 0.7882, 0.9728], ["Ca", 0.8955, 0.6132, 0.8115], ["O", 0.3224, 0.0214, 0.8366], ["Si", 0.2952, 0.3244, 0.8925], ["O", 0.0104, 0.5235, 0.855], ["O", 0.5788, 0.7562, 0.7549], ["O", 0.2877, 0.2176, 0.87], ["O", 0.4681, 0.894, 0.8244], ["N", 0.1241, 0.2805, 0.9024], ["O", 0.9602, 0.9936, 0.6108], ["O", 0.1241, 0.2685, 0.9621], ["Si", 0.1596, 0.7947, 0.6393], ["Si", 0.1576, 0.2253, 0.9326], ["Ca", 0.6266, 0.6238, 0.8358], ["Si", 0.499, 0.141, 0.9434], ["O", 0.792, 0.0077, 0.7421], ["O", 0.3199, 0.6119, 0.6087], ["O", 0.6602, 0.8317, 0.6084], ["N", 0.9056, 0.2439, 0.8592], ["O", 0.3119, 0.8711, 0.6542], ["O", 0.4387, 0.3914, 0.7547], ["O", 0.675, 0.7301, 0.9187], ["N", 0.6596, 0.276, 0.9292], ["N", 0.0985, 0.7654, 0.8804], ["N", 0.9171, 0.4814, 0.9567], ["O", 0.7458, 0.5367, 0.6074], ["Si", 0.2917, 0.2052, 0.6841], ["N", 0.338, 0.0249, 0.9315], ["O", 0.7385, 0.4191, 0.7787], ["Si", 0.6649, 0.3305, 0.8058], ["O", 0.5477, 0.0214, 0.9593], ["Si", 0.4169, 0.0071, 0.8133], ["O", 0.0459, 0.6953, 0.7761], ["O", 0.5443, 0.9921, 0.6143], ["N", 0.9125, 0.9792, 0.8358], ["O", 0.8079, 0.7476, 0.6372], ["O", 0.8691, 0.5232, 0.6942], ["Ca", 0.6636, 0.1319, 0.7148], ["O", 0.3453, 0.9236, 0.7272], ["N", 0.6665, 0.8337, 0.8681], ["O", 0.4461, 0.7291, 0.9064], ["O", 0.0945, 0.0522, 0.9318], ["Si", 0.7027, 0.4258, 0.6885], ["O", 0.4063, 0.2588, 0.7067], ["O", 0.4969, 0.1756, 0.746], ["O", 0.6601, 0.2738, 0.6784], ["O", 0.4441, 0.6406, 0.8156], ["O", 0.0854, 0.4147, 0.6967], ["Si", 0.1395, 0.6456, 0.8715], ["O", 0.8658, 0.3214, 0.7309], ["O", 0.5417, 0.9876, 0.6794], ["O", 0.7576, 0.0443, 0.6438], ["N", 0.5708, 0.1561, 0.8105], ["Si", 0.8971, 0.1152, 0.6632], ["O", 0.4901, 0.213, 0.9725], ["N", 0.3267, 0.933, 0.7826], ["O", 0.108, 0.6948, 0.7134], ["Si", 0.0069, 0.6683, 0.6881], ["O", 0.5499, 0.3929, 0.8922], ["Si", 0.1726, 0.97, 0.9422], ["Si", 0.6804, 0.9974, 0.9492], ["Ca", 0.2853, 0.7894, 0.9265], ["O", 0.0009, 0.9814, 0.7239], ["Ca", 0.505, 0.1239, 0.6496], ["O", 0.1934, 0.2715, 0.6853], ["N", 0.2994, 0.679, 0.8583], ["O", 0.8931, 0.051, 0.891], ["Si", 0.6921, 0.406, 0.9012], ["Si", 0.6172, 0.817, 0.9004], ["N", 0.4962, 0.7691, 0.6498], ["Si", 0.4069, 0.3302, 0.6244], ["Si", 0.4284, 0.0094, 0.755], ["N", 0.6938, 0.8659, 0.9644], ["O", 0.9758, 0.0137, 0.7779], ["O", 0.2822, 0.4976, 0.6557], ["O", 0.9663, 0.7895, 0.6885], ["Si", 0.921, 0.701, 0.881], ["O", 0.6483, 0.425, 0.7199], ["O", 0.2653, 0.3048, 0.6091], ["Si", 0.2694, 0.7509, 0.7245], ["Si", 0.3293, 0.6079, 0.886], ["Si", 0.4041, 0.6055, 0.6348], ["O", 0.8734, 0.1586, 0.6937], ["O", 0.5402, 0.5759, 0.9638], ["Si", 0.8273, 0.3132, 0.9393], ["Ca", 0.4042, 0.5664, 0.7694], ["Si", 0.027, 0.9548, 0.6929], ["O", 0.9217, 0.8501, 0.8841], ["O", 0.0907, 0.894, 0.6376], ["Si", 0.9555, 0.0567, 0.7473], ["N", 0.5087, 0.5232, 0.6233], ["O", 0.8051, 0.1657, 0.9598], ["Ca", 0.4882, 0.2467, 0.854], ["Ca", 0.1399, 0.9945, 0.8583], ["O", 0.8269, 0.6302, 0.8546], ["O", 0.8116, 0.6786, 0.9606], ["Si", 0.9136, 0.6274, 0.9407], ["O", 0.2268, 0.6859, 0.8086], ["O", 0.1645, 0.7534, 0.6081], ["N", 0.9485, 0.9936, 0.6663], ["N", 0.2656, 0.6773, 0.754], ["Si", 0.4947, 0.3184, 0.7355], ["O", 0.1815, 0.5818, 0.9005], ["O", 0.7438, 0.3495, 0.8751], ["O", 0.1699, 0.9913, 0.9758], ["O", 0.3257, 0.301, 0.9253], ["O", 0.3729, 0.2515, 0.6542], ["Si", 0.1475, 0.3725, 0.6706], ["Si", 0.8708, 0.3702, 0.8541], ["O", 0.5988, 0.4127, 0.8225], ["Si", 0.6739, 0.7101, 0.951], ["O", 0.8051, 0.7544, 0.802], ["Si", 0.8624, 0.9188, 0.8034], ["Si", 0.3674, 0.7219, 0.826], ["O", 0.6678, 0.5056, 0.6632], ["Si", 0.9585, 0.2197, 0.8895], ["O", 0.5732, 0.9995, 0.7561], ["N", 0.4842, 0.2471, 0.6078], ["O", 0.0178, 0.2678, 0.65], ["Si", 0.972, 0.2867, 0.7166], ["Si", 0.6575, 0.9135, 0.7626], ["Si", 0.9481, 0.9039, 0.6376], ["Ca", 0.7133, 0.0616, 0.8316], ["O", 0.7301, 0.9492, 0.7937], ["O", 0.3428, 0.7271, 0.6971], ["O", 0.9028, 0.2869, 0.9144], ["O", 0.0619, 0.6582, 0.6578], ["O", 0.195, 0.0378, 0.6864], ["Si", 0.6888, 0.585, 0.6343], ["O", 0.8138, 0.3687, 0.8234], ["Si", 0.4212, 0.8342, 0.6725]]}, "definitions": "The barrier for holes is the channel's valence edge less the insulator's, and that for electrons is the insulator's conduction edge less the channel's. By our own rule, the glass's valence edge passes over one filled level for every 20 anions, which in oxides usually puts it 0.2 to 0.7 eV under the highest, and with nitrogen can put it further. Its conduction edge passes over up to as many empty levels that are spread over fewer than ten atoms.", "notes_on_the_results": {"why_null": "Most of this design's stacks have no gap, so charge can cross their interfaces and pin the line-up. The mean barriers are left null, as are those of each stack with no gap."}, "run_times": ["r²SCAN and HSE06 on the channel's crystal (4 atoms): 11 s on 16 vCPUs (Intel Xeon).", "melt, quench and vibrations of the glass with PET-MAD, 6 runs (119 atoms): 2,065 to 2,385 s each on 4 vCPUs (AMD EPYC).", "r²SCAN relaxation of the glass in the DFT code, 6 runs (119 atoms): 214 to 523 s each on 16 vCPUs (Intel Xeon).", "levels of the glass in the DFT code, once with HSE06 and twice with dielectric-dependent PBE0, 6 runs (119 atoms): 252 to 469 s each on 16 vCPUs (Intel Xeon).", "melt and quench of the insulator on the channel with PET-MAD, 10 runs (308 atoms): 1,116 to 2,116 s each on 16 vCPUs (AMD EPYC, Intel Xeon).", "r²SCAN relaxation of the stack in the DFT code, 10 runs (398 atoms): 508 to 1,209 s each on 16 vCPUs (Intel Xeon)."]}